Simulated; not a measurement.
{"formula": "Cs2GdScSe4", "space_group": "P-3m1", "property": "relaxed structure and formation energy", "method": {"name": "r²SCAN+rVV10", "program": "dft"}, "notes": ["A learned potential took the relaxation's first steps, and DFT finished it. No distortion of lower symmetry was looked for, except any that an order of spins or orbitals brings, so the crystal may be unstable against one.", "The hull is built from a list of measured and predicted phases of these elements, in the same method. Most of those were relaxed by a learned potential and then loosely by DFT, which in a few left the potential's cell as it was.", "In our tests the cohesive energies of 22 transition metals missed by 0.4 eV per atom on average, and a compound carries its elements' errors in proportion.", "A label such as Se1 counts that element's sites, in the structure's order.", "Our list of phases has no other structure of this formula, so none was compared.", "Its gap is called direct or indirect in the zone of the magnetic cell, which is twice as large as the crystal's primitive cell and folds its bands.", "The gap in r²SCAN+rVV10 is typically 20 to 30% too narrow, by our tests.", "r²SCAN+rVV10 can choose the wrong magnetic order, or give one to a crystal that really has none."], "structure": {"cell": {"a": 4.135, "c": 16.535}, "sites": [["Cs", "2d", "1/3", "2/3", 0.2555], ["Gd", "1a", 0, 0, 0], ["Sc", "1b", 0, 0, 0.5], ["Se", "2d", "1/3", "2/3", 0.586], ["Se", "2d", "1/3", "2/3", 0.9022]], "relaxed_in": "r²SCAN+rVV10", "before_relaxation": {"source": "a calculated one from the Open Quantum Materials Database", "space_group": "P-3m1", "cell": {"a": 4.178, "c": 16.571}, "sites": [["Cs", "2d", "1/3", "2/3", 0.2557], ["Gd", "1a", 0, 0, 0], ["Sc", "1b", 0, 0, 0.5], ["Se", "2d", "1/3", "2/3", 0.5854], ["Se", "2d", "1/3", "2/3", 0.9029]]}}, "values": {"formation_energy_eV_per_atom": -1.928, "energy_above_hull_meV_per_atom": 13, "cohesive_energy_eV_per_atom": 4.54, "band_gap_eV": 1.91, "gap_is_direct": true, "least_direct_gap_eV": 1.91, "density_g_per_cm3": 5.32, "volume_Å3_per_atom": 30.6, "magnetic_order": "antiferromagnetic", "kind_of_order_is_decided_in_this_method": true, "net_moment_μB_per_formula_unit": 0.0, "dimensions_of_bonding": 3, "is_polar": false, "nearest_neighbours_Å": {"Sc–Se": 2.78, "Gd–Se": 2.88, "Cs–Se": 3.54}, "neighbours": {"Cs": "6 Se (3 at 3.54 and 3 at 3.55 Å) [distorted CsSe₆ trigonal prism]", "Gd": "6 Se at 2.88 Å [GdSe₆ octahedron]", "Sc": "6 Se at 2.78 Å [ScSe₆ octahedron, angles 84 to 96°]", "Se1": "3 Sc at 2.78 Å and 3 Cs at 3.55 Å", "Se2": "3 Gd at 2.88 Å and 3 Cs at 3.54 Å"}, "lowest_mixture_of_other_formulas": [{"formula": "CsGdSe2", "space_group": "P6_3/mmc", "share_of_atoms": 0.5, "formation_energy_eV_per_atom": -2.014, "structure_is_by_analogy": true}, {"formula": "CsScSe2", "space_group": "P6_3/mmc", "share_of_atoms": 0.5, "formation_energy_eV_per_atom": -1.867, "structure_is_from": "Alexandria"}], "energy_above_that_mixture_meV_per_atom": 13}, "notes_on_the_results": {"notes": ["Through its 6 Se, Gd shares edges with 6 Gd. Through its 6 Se, Sc shares edges with 6 Sc. That count leaves out Cs.", "The formation energy is relative to bcc Cs, ferromagnetic hcp Gd, hcp Sc (ferromagnetic in r²SCAN+rVV10, unlike the real metal; the moments lower that metal by about 40 meV per Sc atom) and trigonal Se."], "on_the_method": {"known_error": "On compounds with a large volume per atom in our tests, it missed measured formation enthalpies by 0.06 eV per atom and volumes by 1.7% on average. Its competing phases and elements may have used any of our builds. Put on one zero, their energies agreed within 0.13 meV per atom in nine of ten, but about one magnetic run in fifty ended in another state."}}, "run_times": {"relaxation_and_ground_state": ["The learned potential PET-OMat, first guess at the structure, which DFT may not use (8 atoms): 7 s on 4 vCPUs (AMD EPYC).", "r²SCAN+rVV10 single point, 8 runs (spin-polarised): from 11 s (8 atoms, 36 k-points, light settings) to 25 s (8 atoms, 225 k-points) on 4 vCPUs (Intel Xeon), summing to 2.3 min.", "r²SCAN+rVV10 single point, 4 runs (spin-polarised): from 12 s (8 atoms, 300 k-points) to 52 s (32 atoms, 24 k-points, light settings) on 16 vCPUs (Intel Xeon), summing to 2.0 min.", "r²SCAN+rVV10 relaxation (8 atoms, 72 k-points, spin-polarised, 4 steps): 15 s on 16 vCPUs (Intel Xeon).", "r²SCAN+rVV10 single point with band energies, 2 runs (16 atoms, 150 k-points, spin-polarised): 31 s (bands at 55 k-points) and 31 s (bands at 20 k-points) on 16 vCPUs.", "Together these used 63 vCPU-minutes."]}}